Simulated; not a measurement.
{"formula": "SrO", "space_group": "Fm-3m", "property": "relaxed structure and ground state", "method": {"name": "PBEsol", "program": "VASP 6.6.1", "in_general": "The crystal is relaxed with density functional theory in VASP, a plane-wave PAW code, using PBEsol, a GGA functional, with spin. DFT starts from a learned potential's guess (PET-MAD or PET-OMat) where that lies near the starting structure, and from the starting structure too where the guess goes far. A few collinear magnetic orders are tried wherever a moment survives, and the relaxation keeps the starting symmetry unless such an order lowers it. All this is at 0 K, for perfectly ordered crystals, without zero-point energy, spin–orbit coupling, a Hubbard U or long-range dispersion forces. VASP gives the energies, forces and stresses, and our own optimiser moves the atoms and the cell, with the stress corrected for the finite cutoff."}, "structure": {"cell": {"a": 5.129}, "sites": [["Sr", "4a", 0, 0, 0], ["O", "4b", 0.5, 0.5, 0.5]], "relaxed_in": "PBEsol", "starting_structure": "a measured one from the Crystallography Open Database", "before_relaxation": {"space_group": "Fm-3m", "cell": {"a": 5.143}, "sites": [["Sr", "4a", 0, 0, 0], ["O", "4b", 0.5, 0.5, 0.5]]}}, "values": {"volume_Å3_per_atom": 16.86, "density_g_per_cm3": 5.1, "formation_energy_eV_per_atom": -2.813, "band_gap_eV": 3.19, "least_direct_gap_eV": 3.26, "magnetic_order": "none"}, "measured": ["Measured at 298 K: a = 5.161 Å (Verbraeken et al., Journal of Materials Chemistry, 2009; COD 7200689). The relaxed volume is 1.9% smaller.", "The calculation began from the structure of COD 7102430 (Hayward, Chemical Communications, 2004, doi:10.1039/b312792c)."], "notes_on_the_results": {"notes": ["Relaxed SrO: space group Fm-3m, 2 atoms in the primitive cell, 16.86 Å³ per atom, 5.10 g/cm³", "Neighbours: Sr has 6 O at 2.56 Å [SrO₆ octahedron]. O has 6 Sr at 2.56 Å. The shortest Sr–Sr distance is 3.63 Å.", "Formation energy: −2.813 eV per atom, from fcc Sr (space group Fm-3m) and O₂ molecules.", "Magnetism: no moments survive from a start with parallel spins.", "Band gap (PBEsol): 3.19 eV, indirect, from Γ to X. The least direct gap is 3.26 eV, at X."]}, "run_times": {"this_calculation": ["VASP, PBEsol single point, 2 runs (2 atoms): 7 s (8×8×8 k-mesh) and 9 s (5×5×5 k-mesh, spin-polarised, light settings) on 16 vCPUs (AMD EPYC).", "The learned potential PET-OMat, finite-difference Hessian to precondition DFT's relaxation (2 atoms): 9 s on 4 vCPUs (AMD EPYC).", "VASP, PBEsol relaxation (2 atoms, 5×5×5 k-mesh, 2 steps): 10 s on 16 vCPUs (AMD EPYC).", "VASP, PBEsol single point with band energies (2 atoms, 7×7×7 k-mesh, bands at 77 k-points): 11 s on 16 vCPUs (AMD EPYC).", "Together these used 10 vCPU-minutes."]}}